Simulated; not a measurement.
{"film": "amorphous In–Ga–Sn oxide (In:Ga:Sn = 4:1:1)", "defect": "a proton", "series": "Protons in whole cells of amorphous oxides, from film to film", "method": "Plane-wave PAW DFT in our DFT code, at the one k-point (¼, ¼, ¼) and at the film's own fixed lattice. r²SCAN found the structures, with the middle of a smooth cutoff at 330 eV in the searches and then at 540 eV. HSE06, DD-PBE0 and HISS are single points at those structures, at 510 eV. DD-PBE0 has 1/ε∞ = 0.254 of exact exchange, by the film's calculated ε∞, and HISS is a double range-separated hybrid. An even number of electrons was relaxed without spin, and then tested for a lower magnetic state in r²SCAN, but not in the hybrids. \"HSE06, relaxed\" has each structure converged again in HSE06. The search alone was at the k-point (½, ½, ½). A site is named by the metals about its O in the perfect film. The proton was relaxed from three starts on every O, and from more on the lower ones, with no anneal of the film. The hydride was relaxed in holes throughout the cell, and again about the lowest. A minimum or a hop wasn't kept if its atoms that move over 0.5 Å are 20 or more, and form a chain across the cell, and so join their own images. A glass can relax for good when it's disturbed. So at low or limiting minima the defect was undone and the film relaxed, and any gain of over 0.05 eV was added back there, and at each minimum that is nearer to that film than to the first. That test can miss a gain, so a low site may still owe some of its depth to one. It can also find a gain that a form hadn't taken, which puts that form too high. At −1, H was also searched throughout the cell as a hydroxyl beside two electrons that metals trap, mostly by drawing two metals together as the O between them made way, or by making room for a lone pair on any Sn, Sb or Ge. That search was at (¼, ¼, ¼), and passed over any form whose undoing left the glass itself lower. Each such form has its own correction for images. It had no hops, so how fast it arises is unknown. Hops between those minima were then tried in rounds, the likeliest to carry the flow first, by nudged elastic bands or from guessed saddles, and each saddle was converged and relaxed down both sides. It gets the lesser of their gains, and lies no lower than either. A converged elastic band also joins its own ends, at its top, and a low one that failed to was run longer, with twice the images. A band can step over a narrow saddle or a gain, or pass through a minimum or a hop that spans the cell, and so may join its ends too low. The search paired only minima whose O lie within 3.5 Å in the perfect film, and tried at most two hops between two O. But the film can shift two O together, so a last stage also allowed pairs whose O lie further apart, and any hop that was guessed to be low. It tried those that were likely to lower the way across, in up to six rounds. The long-range barrier is the top of the lowest way that was found from a site to its own periodic image, over the cell's lowest site, without the zero-point energy. The diffusivity D is that of one defect in equilibrium on the whole periodic network, as the mean of three axes. The search aims at the lowest way in any direction, so D is often that of one channel, which repeats from cell to cell. Rates are from harmonic transition-state theory with quantum modes and no thermal expansion, times Skodje and Truhlar's tunnelling factor for a parabolic barrier. A prefactor is one saddle's rate divided by exp(−barrier/kT), so it includes the zero-point energy, which the barrier leaves out. Every method's rate has r²SCAN's prefactor, in which any other mode within 15 cm⁻¹ of zero counts as 15. The modes are the whole cell's, at the search's settings. A site's share of the time includes its vibrations' free energy, and a rate from the lowest site counts only for that site's share. Only the sites and saddles that matter most were converged at 540 eV, and have their own hybrids and modes. The rest keep the search's energies, moved as those moved on average, though a hybrid can reorder them by a few tenths of an eV. A step's free energy is never taken as lower than that of either end. Where unconverged minima more than halved D in that way, the weightiest were converged too. A missed hop would make D too low, and a missed deeper site too high. A real film also has rarer and deeper sites than one cell, and other defects that trap, so fewer defects should move more slowly there. A formation energy has the Fermi level at the same method's conduction edge, with the atoms at rest, counts O from ½O₂ and H from ½H₂, and has Kumagai and Oba's correction for a charge's images, as the mean over the cell's converged structures at that charge. The level is the Fermi level at which the lowest forms that were found at the two charges tie, wherever they lie in the cell. It's counted from that edge, so one in the gap is negative. D at the edge is for the Fermi level at the conduction edge, if the proton freely becomes the cell's lowest hydride or, where that was searched, its lowest hydroxyl beside two trapped electrons, which are assumed not to move. It counts H's own three modes in each. A hydride can in fact hop, which may raise it by several decades where the (+1/−1) level is in the gap, while a lower form at −1 would lower it. A metal counts as bonded to O and to H within 2.65 and 2.45 Å for In, 2.35 and 2.2 Å for Ga and 2.6 and 2.35 Å for Sn. A bond to O is broken or made if it passes that by 0.15 Å on both sides.", "film's_making": "The film is modelled by 6 cubic and periodic cells of 155 atoms, with no surface and no hydrogen of their own. They're fully oxidised (In at +3, Ga at +3, Sn at +4), so no cation dopes them, and they have no carriers. A learned potential cooled each from a melt, at 30 K/ps from 1,900 to 700 K, at no pressure. Its cations began mixed at random, and cells so small can't show whether they would separate. r²SCAN relaxed the cells to zero pressure, though a cube keeps a shear stress, mostly of 1 to 2 GPa, and aged them: it put a vacancy (neutral, and +2) or a proton at each O, or a hydride beside each metal atom, relaxed, undid that and relaxed again, and kept forms that were over 0.04 eV lower with no O–O or metal–metal bond. A wider search can still find lower ones. A sputtered or ALD film isn't made so, and its structure may differ.", "known_errors": "The following tests are of the same methods in amorphous In–Ga–Zn oxides, and not in this film. In six cells of different compositions, r²SCAN's search went on with more starts at every O and about 70% more hops, but within its limits on which minima it pairs. That moved the barrier by at most 0.04 eV (3%), and D at 300 °C by at most 0.4 of a decade. An anneal by a learned potential, of 32 ps at up to 900 K, then led to a deeper site in two, by 0.12 and 0.18 eV (9 and 15% of the barrier, and about a decade in D), or in all six, by up to 0.5, if changes that span the cell count. In 14 cells the lowest site and the two weightiest saddles were converged again in a cell eight times as large, in r²SCAN at the lower cutoff and with no new search. The heights of 27 saddles moved by 0.12 eV (root mean square; 9% of the mean barrier), and by up to 0.3, while 1 didn't converge. None of those cells was of lowered density. Some of a site's depth in a hybrid may be a gain of the film's that r²SCAN lacks. The remaining tests were of single hops in such films. At the full cutoff and with opposite finite differences, 12 hops' r²SCAN prefactors moved by 0.08 of a decade (root mean square; 20%), but the harmonic approximation itself wasn't tested. At the same structures, 31 r²SCAN barriers differed in VASP by 0.05 eV (root mean square; 6%). Against the RPA at the same structures, 36 barriers of defects with H were on average 12% lower in r²SCAN, and 7 to 8% in HSE06 and DD-PBE0, while HISS's scattered by 12%. For 24 of bare vacancies, the root mean square difference was 5% in HSE06 and DD-PBE0, 10% in r²SCAN and 14% in HISS.", "lab_check": "Nothing that this method gives for defects in this film has been checked against measurements. Against six measured amorphous oxides with Sn or Mg, HSE06's gaps were on average 31% too narrow, and HISS's and DD-PBE0's 12 and 15% off (root mean squares). What follows is of the same method in oxides of In, Ga and Zn alone. For H⁺ in crystalline In₂O₃, HSE06's diffusivity at 450 °C was 6 times the measured one, within our bar of 30 times, but its activation energy was 44% (0.21 eV) too high, which misses our bar of 25%. In amorphous InGaZnO₄, HSE06's diffusivity (a geometric mean of eight cells) was off from four measured ones by a factor of 12 (from the logarithms' root mean square), within the bar of 30, being about 12 times too low at 100 °C and 19 times too high at 400. Its activation energy was 54% (0.44 eV) over the slope through those four, which misses the bar of 25%, and the other methods' were 46 to 68% over. The search was widened after the first comparison, in which HSE06 had a factor of 14 and 61%. The four are from one study, by way of a later paper's figure, of films rich in H whose ratio we took to be 1:1:1, and don't lie on one line: deuterium's slope up to 200 °C is 0.89 eV, and H's from 300 °C is 1.29. In crystalline ZnO, where we set no bar as measured slopes disagree, HSE06's diffusivity at 300 °C was about 85 times two measured ones, which traps may lower. Models of films' anneals and transistors' drift that were built on like calculations have missed their tests against measurements.", "cell": {"name": "cell 4", "atoms": "In40 Ga10 Sn10 O95", "side_Å": 12.67, "film's_density_g/cm³": 6.61, "defects_per_cm³": "5e+20"}, "search": "426 relaxations and 373 tried hops (13 of them in the last stage) gave 278 minima and 289 saddles that were kept. Of those, 7 sites and 12 tops were converged at 540 eV and kept, which in r²SCAN at 300 °C have 96% of the defect's time and 79% of the resistance. The main ones are given.", "lowest_sites": [{"site": "O 147 (In2Ga)", "hydrogen": [{"nearest_O_Å": 1.001, "next_O_Å": 1.7, "between_those_O_Å": 2.69, "nearest_O's_metals": "Ga at 2.04 Å (5 O), In at 2.33 Å (5 O), In at 2.38 Å (6 O)", "Bader_charge_e": 0.62}], "film's_change": {"furthest_move": "O by 0.33 Å"}, "over_the_lowest_eV": {"r²SCAN": 0.0, "HSE06": 0.0, "DD-PBE0": 0.0, "HISS": 0.0, "HSE06, relaxed": 0.0}, "share_of_the_defect's_time_in_r²SCAN": {"100 °C": "57%", "400 °C": "32%"}}, {"site": "O 78 (In3)", "hydrogen": [{"nearest_O_Å": 1.011, "next_O_Å": 1.57, "between_those_O_Å": 2.57, "nearest_O's_metals": "In at 2.11 Å (5 O), In at 2.22 Å (6 O), In at 2.32 Å (6 O)", "Bader_charge_e": 0.63}], "film's_change": {"furthest_move": "In by 0.69 Å", "move_over_0.5_Å": "1 In", "bonds_broken": "1 In–O", "bonds_made": "1 In–O"}, "over_the_lowest_eV": {"r²SCAN": 0.04, "HSE06": 0.08, "DD-PBE0": 0.09, "HISS": 0.18, "HSE06, relaxed": 0.05}, "share_of_the_defect's_time_in_r²SCAN": {"100 °C": "20%", "400 °C": "14%"}}], "lowest_way_across_in_r²SCAN": {"steps": 16, "sites": "O 63 (In3), O 123 (In2Sn), O 154 (In3), O 125 (InGaSn), O 136 (In4), O 71 (In3), O 99 (In3), O 147 (In2Ga), O 110 (In3), O 63 (In3)"}, "limiting_steps": [{"step": "the proton moves to another O", "top": "a saddle", "sites": ["In3", "In3"], "H_moves_Å": 3.24, "film's_change": {"furthest_move": "In by 0.42 Å"}, "hydrogen": [{"nearest_O_Å": 1.212, "next_O_Å": 1.24, "between_those_O_Å": 2.43, "nearest_O's_metals": "In at 2.10 Å (5 O), In at 2.16 Å (5 O), In at 2.37 Å (5 O)", "Bader_charge_e": 0.6}], "atoms_within_3.5_Å_of_the_moving_H_xyz": "H 0.00 0.00 0.00; O 0.23 1.11 -0.43; O -0.51 -1.07 0.35; In -1.94 0.22 -0.77; In 1.37 1.65 1.24; In 1.32 -2.18 -0.11; O 2.15 -0.36 1.44; O -0.37 1.36 2.49; O 0.75 -1.87 -2.16; O -2.78 1.11 0.84; In -0.38 2.85 -1.55; O -2.42 -1.63 -1.56; In -1.98 -2.71 0.36; O -0.69 -0.04 -3.31; O -2.24 1.86 -1.94", "imaginary_wavenumber_cm⁻¹": 1029, "over_the_lowest_site_eV": {"r²SCAN": 1.48, "HSE06": 1.57, "DD-PBE0": 1.58, "HISS": 1.69, "HSE06, relaxed": 1.59}, "prefactor_from_r²SCAN's_lowest_site_THz": {"100 °C": 4700.0, "200 °C": 1500.0, "300 °C": 760.0, "400 °C": 500.0}, "share_of_the_network's_resistance_in_r²SCAN": {"100 °C": "38%", "400 °C": "10%"}}, {"step": "the proton moves to another O", "top": "a saddle", "sites": ["In3", "In3"], "H_moves_Å": 2.7, "film's_change": {"furthest_move": "O by 0.32 Å"}, "hydrogen": [{"nearest_O_Å": 1.208, "next_O_Å": 1.28, "between_those_O_Å": 2.42, "nearest_O's_metals": "In at 2.06 Å (4 O), In at 2.22 Å (6 O), In at 2.35 Å (5 O)", "Bader_charge_e": 0.61}], "atoms_within_3.5_Å_of_the_moving_H_xyz": "H 0.00 0.00 0.00; O -0.01 -0.28 -1.17; O 0.20 -0.25 1.24; In 0.49 -2.10 0.00; In 0.59 1.49 -2.02; O -2.20 -1.69 -0.79; O -0.76 2.68 -1.01; In -1.43 -0.87 2.54; In -3.12 0.19 -0.48; In 1.92 -0.37 2.49; O -2.77 0.53 1.62; O -0.76 -2.76 1.65; In -1.23 -1.62 -2.68; O 2.34 -2.09 -1.39; O 2.69 1.50 -1.52", "imaginary_wavenumber_cm⁻¹": 1177, "over_the_lowest_site_eV": {"r²SCAN": 1.49, "HSE06": 1.61, "DD-PBE0": 1.62, "HISS": 1.82, "HSE06, relaxed": 1.58}, "prefactor_from_r²SCAN's_lowest_site_THz": {"100 °C": 12000.0, "200 °C": 3800.0, "300 °C": 1900.0, "400 °C": 1300.0}, "share_of_the_network's_resistance_in_r²SCAN": {"100 °C": "23%", "400 °C": "18%"}, "sets_the_barrier_in": ["r²SCAN", "HSE06", "DD-PBE0", "HISS", "HSE06, relaxed"]}, {"step": "the proton turns on its O", "top": "a saddle", "sites": ["In4"], "H_moves_Å": 1.65, "film's_change": {"furthest_move": "In by 1.17 Å", "move_over_0.5_Å": "2 In and 1 O", "bonds_broken": "1 In–O", "bonds_made": "3 In–O"}, "hydrogen": [{"nearest_O_Å": 0.964, "next_O_Å": 2.06, "between_those_O_Å": 2.88, "nearest_O's_metals": "In at 2.16 Å (6 O), In at 2.18 Å (6 O)", "Bader_charge_e": 0.56}], "atoms_within_3.5_Å_of_the_moving_H_xyz": "H 0.00 0.00 0.00; O 0.61 0.73 0.16; O -0.31 -1.98 0.46; In -0.43 -1.58 -1.72; O -2.12 -0.54 -0.97; In -0.62 -0.97 2.21; In -0.30 2.64 -0.32; In 2.75 0.85 -0.18; O -0.03 1.08 2.90; O -1.97 2.24 1.01; O -1.22 2.12 -2.09; O 2.33 0.71 -2.32; O 1.61 -2.20 -2.03", "imaginary_wavenumber_cm⁻¹": 94, "over_the_lowest_site_eV": {"r²SCAN": 1.3, "HSE06": 1.36, "DD-PBE0": 1.36, "HISS": 1.46, "HSE06, relaxed": 1.34}, "prefactor_from_r²SCAN's_lowest_site_THz": {"100 °C": 55.0, "200 °C": 50.0, "300 °C": 48.0, "400 °C": 48.0}, "share_of_the_network's_resistance_in_r²SCAN": {"100 °C": "15%", "400 °C": "9%"}}], "long-range_barrier_eV": {"r²SCAN": 1.49, "HSE06": 1.61, "DD-PBE0": 1.62, "HISS": 1.82, "HSE06, relaxed": 1.58}, "its_range_across_methods": {"eV": 0.34, "percent_of_their_mean": 21}, "that_barrier_plus_the_lowest_site's_formation_energy_eV": {"r²SCAN": -0.23, "HSE06": -0.03, "DD-PBE0": 0.29, "HISS": 0.45, "HSE06, relaxed": -0.02}, "level_(+1/−1)_between_the_lowest_forms,_with_H⁻_alone_at_−1,_from_the_conduction_edge_eV": {"r²SCAN": 1.41, "HSE06": 1.3, "DD-PBE0": 0.98, "HISS": 0.95, "HSE06, relaxed": 1.26}, "that_level_with_the_lower_of_H⁻_and_a_hydroxyl_beside_two_trapped_electrons_eV": {"r²SCAN": 1.26, "HSE06": 1.08, "DD-PBE0": 0.77, "HISS": 0.8, "HSE06, relaxed": 1.04}, "methods_agree_on_that_one's_sign": true, "diffusivity": {"100 °C": {"log10_of_D_in_cm²/s": {"r²SCAN": -19.1, "HSE06": -21.0, "DD-PBE0": -21.1, "HISS": -23.6, "HSE06, relaxed": -20.8}, "range_in_decades": 4.5, "log10_of_D_at_the_edge": "the same", "proton's_over_deuteron's_in_r²SCAN": 3.1}, "200 °C": {"log10_of_D_in_cm²/s": {"r²SCAN": -15.4, "HSE06": -16.7, "DD-PBE0": -16.8, "HISS": -18.9, "HSE06, relaxed": -16.5}, "range_in_decades": 3.5, "log10_of_D_at_the_edge": "the same", "proton's_over_deuteron's_in_r²SCAN": 2.1}, "300 °C": {"log10_of_D_in_cm²/s": {"r²SCAN": -12.9, "HSE06": -13.9, "DD-PBE0": -14.0, "HISS": -15.7, "HSE06, relaxed": -13.7}, "range_in_decades": 2.8, "log10_of_D_at_the_edge": "the same", "proton's_over_deuteron's_in_r²SCAN": 1.8}, "400 °C": {"log10_of_D_in_cm²/s": {"r²SCAN": -11.2, "HSE06": -12.0, "DD-PBE0": -12.0, "HISS": -13.5, "HSE06, relaxed": -11.8}, "range_in_decades": 2.4, "log10_of_D_at_the_edge": "the same", "proton's_over_deuteron's_in_r²SCAN": 1.6}}, "Arrhenius_fit_of_D": {"activation_energy_eV": {"r²SCAN": 1.31, "HSE06": 1.5, "DD-PBE0": 1.5, "HISS": 1.68, "HSE06, relaxed": 1.49}, "log10_of_D0_in_cm²/s": {"r²SCAN": -1.3, "HSE06": -0.7, "DD-PBE0": -0.7, "HISS": -1.0, "HSE06, relaxed": -0.7}}, "notes": ["The defect was undone at 47 minima of charge +1, and the film gained under 0.05 eV at each."], "run_times": ["rough r²SCAN relaxations of a search, in our DFT code, 53 runs (155 atoms): 34 to 217 s each on 4 vCPUs (AMD EPYC, Intel Xeon).", "rough r²SCAN searches for saddles, from guesses or nudged elastic bands, with their descents, in our DFT code, 367 runs (156 atoms): 95 to 2,953 s each on 4 vCPUs (AMD EPYC, Intel Xeon).", "r²SCAN relaxation and single point, in our DFT code, 7 runs (156 atoms): 257 to 522 s each on 8 vCPUs (Intel Xeon).", "single points in HSE06, DD-PBE0, HISS, with the search for lower states, in our DFT code, 19 runs (156 atoms): 37 to 63 s each on one H100.", "HSE06 relaxation and single point, in our DFT code, 7 runs (156 atoms): 22 to 29 s each on one H100.", "the whole cell's rough r²SCAN force constants, by finite differences, in our DFT code, 19 runs (156 atoms): 122 to 172 s each on one H100.", "r²SCAN saddle search and single point, in our DFT code, 12 runs (156 atoms): 179 to 1,033 s each on 8 vCPUs (AMD EPYC, Intel Xeon).", "HSE06 saddle search and single point, in our DFT code, 12 runs (156 atoms): 28 to 42 s each on one H100.", "the molecule H₂ in each method, in our DFT code (2 atoms): 42 s on one H200."]}